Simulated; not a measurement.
{"formula": "C18H22N2O10", "space_group": "P-1", "property": "effective masses", "method": {"name": "r²SCAN+rVV10 without spin–orbit coupling or phonons, as the bare bands' conductivity masses, averaged over each edge's carriers at 300 K", "program": "The DFT code and BoltzTraP2 26.3.1"}, "notes": ["A carrier's mass is the harmonic mean over directions.", "The distance to the next band is the least at one k-point, among the states within 0.1 eV of the edge.", "A density-of-states mass gives the effective density of states at 300 K, and can lie under the conductivity mass where a band isn't parabolic.", "Values are capped at 50 mₑ. A heavier mass is only rough, and the interpolation's noise can make it far too light.", "Coordinates of k are in the reciprocal axes of the conventional cell.", "The remaining notes are on the crystal's structure and ground state.", "In a crystal of molecules, the gap in r²SCAN+rVV10 was typically 35 to 45% narrower than by G₀W₀ in our tests."], "values": {"electron_mass_mₑ": 31, "electron_masses_by_direction_mₑ": {"at 18° from b": 14, "at 13° from [011]": "over 50", "at 7° from the normal to the bc plane": "over 50"}, "electron_density_of_states_mass_mₑ": 14, "effective_density_of_conduction_states_at_300_K_per_cm3": 1.3e+21, "conduction_bottom_at": "zone-boundary point k = (−0.5, 0.5, 0.5)", "distance_to_the_next_conduction_band_eV": 0.95, "hole_mass_mₑ": 3.5, "hole_masses_by_direction_mₑ": {"at 2° from a": 1.5, "at 15° from [01−1]": 5.6, "at 19° from [111]": 49}, "hole_density_of_states_mass_mₑ": 4.8, "effective_density_of_valence_states_at_300_K_per_cm3": 2.7e+20, "valence_top_at": "Γ", "distance_to_the_next_valence_band_eV": 0.15}, "structure": {"cell": {"a": 6.813, "b": 6.881, "c": 10.325, "alpha": 95.68, "beta": 110.79, "gamma": 97.25}, "sites": [["C", "2i", 0.0051, 0.0512, 0.2125], ["C", "2i", 0.0183, 0.4711, 0.9424], ["C", "2i", 0.0357, 0.2744, 0.4604], ["C", "2i", 0.1402, 0.8755, 0.6113], ["C", "2i", 0.1543, 0.9887, 0.7355], ["C", "2i", 0.1784, 0.2053, 0.2805], ["C", "2i", 0.1907, 0.3161, 0.4054], ["C", "2i", 0.2094, 0.5619, 0.9196], ["C", "2i", 0.3421, 0.2566, 0.222], ["H", "2i", -0.0106, 0.9646, 0.1147], ["H", "2i", 0.0475, 0.3556, 0.5589], ["H", "2i", 0.0914, 0.6457, 0.1387], ["H", "2i", 0.2889, 0.1069, 0.7902], ["H", "2i", 0.3252, 0.4342, 0.4608], ["H", "2i", 0.3072, 0.9781, 0.1147], ["H", "2i", 0.3296, 0.8097, 0.3972], ["H", "2i", 0.3582, 0.5256, 0.7904], ["H", "2i", 0.4032, 0.0258, 0.6093], ["H", "2i", 0.413, 0.6633, 0.3099], ["H", "2i", 0.4715, 0.1669, 0.0825], ["O", "2i", 0.2241, 0.4689, 0.8069], ["O", "2i", 0.2916, 0.906, 0.557], ["O", "2i", 0.3381, 0.7058, 0.9965], ["O", "2i", 0.3914, 0.8005, 0.3254], ["O", "2i", 0.4574, 0.4263, 0.2586], ["N", "2i", 0.3633, 0.1247, 0.1263]], "relaxed_in": "r²SCAN+rVV10", "starting_structure": "a measured one from the Crystallography Open Database"}, "ground_state": {"method": "r²SCAN+rVV10", "program": "dft", "energy_above_hull_meV_per_atom": 150, "magnetic_order": "none"}, "notes_on_the_results": {"notes": ["Electrons, whose edge lies at the zone-boundary point k = (−0.5, 0.5, 0.5): 13.6 mₑ at 18° from b, 60 at 13° from [011] and 200 at 7° from the normal to the bc plane, with a harmonic mean of 31.4. Their density-of-states mass, with all bands and valleys, is 14.2 mₑ. At the edge's own wavevector, the next band lies 1.30 eV higher. Among the states within 0.1 eV of the edge, that vertical distance falls to about 0.95 eV.", "The remaining notes are on the crystal's structure and ground state.", "Its volume ends 10% smaller than in the measured structure from which it began. The calculation leaves out thermal and zero-point expansion."], "on_the_method": {"known_error": "We have no test on crystals of molecules or on bands as narrow as its electrons' and holes', whose masses depend strongly on the functional, and whose real carriers often hop as small polarons."}}, "run_times": {"this_property": ["r²SCAN+rVV10 single point with band energies, 5 runs (52 atoms, 24 k-points): from 13 s (bands at 21 k-points) to 36 s (bands at 320 k-points) on 16 vCPUs, summing to 1.9 min.", "BoltzTraP2, band interpolation and Boltzmann transport (52 atoms, 3 bands, 354 irreducible k-points): 4 s on 4 vCPUs (AMD EPYC).", "Together these used 30 vCPU-minutes."]}}